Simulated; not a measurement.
{"formula": "Ni4InSb12", "space_group": "Im-3", "property": "optical response and colour of a metal", "method": {"name": "r²SCAN", "program": "dft", "known_error": "In our tests on 21 metals, its reflectance near 633 nm missed the measured one by 4 percentage points in the median, but by 19 to 28 in copper, TiN and AuAl₂, and in an earlier test by 38 in VN."}, "notes": ["The spectrum is that of independent particles, without local fields or spin–orbit coupling. The free electrons' damping isn't calculated, but taken as 0.1 eV. The transitions between bands are smeared by 0.1 eV, and their lifetimes, which would smooth peaks and dips, are left out.", "A reflectance is a flat surface's at normal incidence, and the colour is that of its mirror reflection in daylight. They and ε are means over polarisations. The film is free-standing and has that mean ε, and the sunlight is AM1.5G. The sphere is far smaller than the wavelength, and a value for a range is a mean over photon energy. The dip is the lowest clear local minimum from 390 to 750 nm, and its place is only rough.", "The lowest plasmon is taken as the first energy at which ε₁ rises through zero with an ε₂ under 2, or under 5 if that zero is sharp. The strongest peak of energy loss can lie far higher. Over 8 eV ε₁ often grazes zero, so the plasmon can be many eV wide, and another zero could have counted. Its energy hasn't been tested against measurement."], "structure": {"cell": {"a": 9.254}, "sites": [["Ni", "8c", 0.25, 0.25, 0.25], ["In", "2a", 0, 0, 0], ["Sb", "24g", 0, 0.1591, 0.3375]], "relaxed_in": "r²SCAN", "starting_structure": "a calculated one from the Alexandria database"}, "values": {"unscreened_plasma_energy_of_free_electrons_eV": 3.91, "lowest_plasmon_eV": 15.47, "interband_onset_eV": null, "reflectance_percent": {"450 nm": 61, "550 nm": 62, "633 nm": 57, "650 nm": 57}, "permittivity_at_633_nm": {"ε1": 2.9, "ε2": 28}, "dip_in_reflectance": {"wavelength_nm": 650, "reflectance_percent": 57}, "interband_ε2": {"0.5 eV": 90, "0.75 eV": 54, "1 eV": 37, "1.25 eV": 31, "1.5 eV": 32, "2 eV": 29, "3 eV": 21, "5 eV": 6.4}, "colour_CIELAB": {"L*": 82, "a*": -1, "b*": 0, "C*": 1}, "sunlight_absorbed_by_an_opaque_piece_percent": 36, "daylight_through_a_10_nm_film_percent": 14, "absorption_of_a_small_sphere_in_water_um2_per_um3": {"400 to 700 nm": 10, "700 to 1350 nm": 4.3}, "mean_interband_ε2_from_800_to_2500_nm": 44}, "ground_state": {"method": "r²SCAN", "program": "dft", "energy_above_hull_meV_per_atom": 62, "magnetic_order": "none"}, "notes_on_the_results": {"notes": ["The mean ε₁ first rises through zero at 1.34 eV, but with an ε₂ of 31 that is too damped to count as a plasmon. The lowest zero that is sharp, or has little loss, is the plasmon at 15.47 eV.", "The mean ε₂ of the transitions between bands is already over 1 at 0.3 eV, the lowest energy that is looked at, so no onset is given. A clear window, in which it stays under 1 just above the plasmon, is looked for only where the plasmon lies under 5 eV.", "The absorption of a small sphere of it in water has no strong, clear peak between 0.5 and 5 eV, but rises to 69 μm² per μm³ by 5 eV. The sphere's plasmon needs ε₁ near −3.5 and a small ε₂."]}, "run_times": {"this_property": ["r²SCAN single point with independent-particle optics (17 atoms, 6×6×6 k-mesh, 267 bands, k·p interpolation between the k-points): 4.2 min on 4 vCPUs (Intel Xeon)."]}}